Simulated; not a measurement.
{"formula": "La2NiGaO6", "space_group": "C2/m", "property": "band gap and magnetic moments under pressure", "method": {"name": "r²SCAN+U (U = 2.4 eV on Ni), from cells of slightly less and more volume with the shape and atoms relaxed, at 0 K", "program": "dft", "known_error": "In our tests of r²SCAN on nine mostly stiff crystals without moments, the gap's dE/d ln V was on average 1.0 eV from the measured one and its dE/dP 7 meV per GPa, though a soft crystal's error per GPa can be many times that, and those tests say nothing of a magnet's slopes."}, "notes": ["The remaining notes are on the crystal's structure and ground state.", "In our tests on oxides, the gap in r²SCAN with a U missed measured ones by 0.5 eV on average, and was about as often too wide as too narrow.", "r²SCAN+U can choose the wrong magnetic order, or give one to a crystal that really has none."], "caution": "Some of these results are doubtful; see the notes after them.", "values": {"gap_slope_with_pressure_meV_per_GPa": -23.6, "gap_slope_with_log_volume_eV": 3.87, "least_direct_gap_slope_with_log_volume_eV": 0.83, "log_moment_slope_with_log_volume": 1.41, "hydrostatic_bulk_modulus_GPa": 164}, "structure": {"cell": {"a": 9.489, "b": 5.401, "c": 5.479, "beta": 123.76}, "sites": [["La", "4i", 0.253, 0, 0.7591], ["Ni", "2a", 0, 0, 0], ["Ga", "2d", 0, 0.5, 0.5], ["O", "4i", 0.2606, 0, 0.3297], ["O", "8j", 0.0393, 0.246, 0.796]], "relaxed_in": "r²SCAN+U (U = 2.4 eV on Ni)", "starting_structure": "a calculated one from the Alexandria database"}, "ground_state": {"method": "r²SCAN+U", "program": "dft", "energy_above_hull_meV_per_atom": 27, "band_gap_eV": 0.3, "magnetic_order": "ferromagnetic"}, "notes_on_the_results": {"notes": ["With 1% less and more volume (steps of 0.01 in ln V), and the shape and atoms relaxed, in the same magnetic order, the pressure changes by +1.68 and −1.59 GPa, which is a bulk modulus of 164 GPa. Each 1% of volume changes a by 0.30%, b by 0.30% and c by 0.29%, and the angles too.", "The r²SCAN+U gap changes by −38 meV when squeezed and by +39 meV when stretched, so dE/d ln V is 3.87 eV and dE/dP is −23.6 meV per GPa.", "The least direct gap changes by −8 meV when squeezed and by +9 meV when stretched, so its dE/d ln V is 0.83 eV and its dE/dP is −5.0 meV per GPa.", "The integral of the spin density's size, which is 0.15 μB per atom, changes by −1.39% when squeezed and by +1.43% when stretched, so d ln m/d ln V is 1.41. The net moment doesn't change.", "A slope of under 1 eV in the volume is within the method's error, so even its sign is unsure.", "The remaining notes are on the crystal's structure and ground state.", "The gap depends on the magnetic order: on the k-points of the final runs in r²SCAN+U, an order with opposed spins at +10.0 meV per Ni has a gap about 0.4 eV wider than the given order's."]}, "run_times": {"this_property": ["r²SCAN+U relaxation in a fixed cell, 7 runs (10 atoms, 7×7×7 k-mesh, spin-polarised): from 16 s (1 step) to 38 s (4 steps) on 16 vCPUs, summing to 2.9 min.", "r²SCAN+U single point with band energies, 3 runs (10 atoms, 7×7×7 k-mesh, bands at 287 k-points, spin-polarised): 19 to 20 s each on 16 vCPUs (AMD EPYC), summing to 59 s.", "Together these used 62 vCPU-minutes."]}}